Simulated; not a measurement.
{"formula": "Sc3Mg2Co", "space_group": "Cmmm", "property": "Bader charges", "method": {"name": "r²SCAN, with Bader's analysis of the density", "program": "our DFT code", "known_error": "In our tests on over 100 crystals, our DFT code's and VASP's mean charges of an element differed by 0.01 e in the median, and by about 0.3 e at most, in perchlorates, where our DFT code's match a calculation with all the electrons."}, "notes": ["Sites are numbered by element in the order of the structure's list, and are given only where an element's atoms differ by 0.05 e or more.", "A Bader charge is not an oxidation state: in a salt it's usually smaller, and in an alloy it also counts how the atoms share the space.", "Our own script averages the atoms' charges, and gives any maximum of the density on a bond between two like atoms of a non-metal or metalloid to those atoms.", "Electrons between the atoms, as in an electride, count as an atom's unless the density has a maximum there.", "The remaining notes are on the crystal's structure and ground state.", "r²SCAN puts the magnetic metals Cr, Fe and Co too low in energy beside many of their compounds, so one that has been made can seem unstable, most of all where that element is among its competing phases."], "caution": "Some of these results are doubtful; see the notes after them.", "structure": {"cell": {"a": 4.992, "b": 15.946, "c": 3.302}, "sites": [["Sc", "2a", 0, 0, 0], ["Sc", "4j", 0, 0.3815, 0.5], ["Mg", "4i", 0, 0.1983, 0], ["Co", "2b", 0.5, 0, 0]], "relaxed_in": "r²SCAN", "starting_structure": "a calculated one from the Alexandria database"}, "values": {"mean_charges_e": {"Sc": 1.2, "Mg": null, "Co": -2.85}, "charges_of_unlike_sites_e": {"Sc1": 1.16, "Sc2": 1.22}, "mean_basin_volumes_Å3": {"Sc": 15.5, "Mg": 22.6, "Co": 33.0}, "electrons_outside_the_atoms_per_formula_unit": null}, "ground_state": {"method": "r²SCAN", "program": "our DFT code", "energy_above_hull_meV_per_atom": 147, "magnetic_order": "antiferromagnetic", "kind_of_order_is_decided_in_this_method": false}, "notes_on_the_results": {"notes": ["The density has maxima away from the nuclei, whose 0.71 electrons per formula unit belong to no atom.", "Some are so faint that a small change of the density could remove them. Mg has −0.02 e with them and about −0.37 without, so its charge is not settled.", "The basins leave out 5% of the cell, where the density is under 0.001 electrons per bohr³ or belongs to no atom.", "The remaining notes are on the crystal's structure and ground state.", "The magnetic order is undecided, since the lowest states are too close to rank with confidence. DFT often gives a metal weak moments that the real one lacks, so this one's may not be real."]}, "run_times": {"this_property": ["Our DFT code, r²SCAN single point with Bader charges (12 atoms, 320 k-points, spin-polarised): 50 s on 16 vCPUs (Intel Xeon)."]}}